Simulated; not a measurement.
{"series": "cyclo[C(CH2CH3)(SiH3)CHCHCHCH]*, on the clean faces of conductors", "what_changes": "the face", "about": "These values are gathered from the members' own records, and the series may have further members that aren't given here. A pair of members is compared in the methods that have both. The methods disagree on it if two put it in opposite orders, each by more than any stated margin, and it's otherwise too close to tell if one is within that margin. Signs are counted likewise. A percentage is null where the mean size is within the margin. Agreement between methods doesn't show that they're right.", "quantities": [{"quantity": "the energy of cyclo[C(CH2CH3)(SiH3)CHCHCHCH](g) → cyclo[C(CH2CH3)(SiH3)CHCHCHCH]*, in eV", "methods_and_checks": ["Plane-wave PAW DFT. rev-vdW-DF2 made the structures and vibrations, from starts that learned potentials proposed, and r²SCAN+rVV10, optB88-vdW and RPBE are single points on those structures. optB88-vdW is close kin to rev-vdW-DF2, so their agreement shows little, and RPBE has no dispersion, so it binds large fragments too weakly. A star marks what is adsorbed. Each fragment is alone in its cell on a clean face, where a film that grows is crowded and rough. Energies are electronic, with no zero-point energy unless they say so. Against 9 binding energies of H, O and small molecules on Ru, Rh and Ir, derived from measurements, the mean absolute error was 0.33 eV (29% of the mean size) in rev-vdW-DF2, 0.49 (43%) in r²SCAN+rVV10, 0.33 (29%) in optB88-vdW and 0.29 (25%) in RPBE. In rev-vdW-DF2, all of them were too strong. RPBE's error is mostly that of NH₃ and two alkanes, which it binds too weakly or not at all. In rev-vdW-DF2, 7 differences between them of over 0.2 eV (0.61 on average) were 25% off, and 100% had the right sign. So rev-vdW-DF2 missed our pass mark (0.2 eV and 25%, with differences under 50% off and 85% right in sign). Trends between faces are barely tested. No measured case had a halogen, a precursor or a large ligand, or was on Mo or a compound."], "members": [{"member": "CoSi₂(110)", "rev-vdW-DF2": -1.55, "r²SCAN+rVV10": -1.94, "optB88-vdW": -1.4, "RPBE": -0.16}, {"member": "CoSi₂(111)", "rev-vdW-DF2": -0.59, "r²SCAN+rVV10": -0.63, "optB88-vdW": -0.72, "RPBE": 0.38}, {"member": "CsCl-type RuSi(110)", "rev-vdW-DF2": -2.49, "r²SCAN+rVV10": -2.72, "optB88-vdW": -2.17, "RPBE": -0.6}, {"member": "IrSi(011)", "rev-vdW-DF2": -1.76, "r²SCAN+rVV10": -2.11, "optB88-vdW": -1.67, "RPBE": -0.12}, {"member": "NiSi(010)", "rev-vdW-DF2": -2.72, "r²SCAN+rVV10": -3.23, "optB88-vdW": -2.5, "RPBE": -0.92}, {"member": "NiSi(111)", "note": "In DFT 1 of its 5 starts didn't stay whole, and the lowest of those became cyclo[C(CH2CH3)(SiH2)CHCHCHCH]* + H*, so this minimum may be a high and short-lived one, whose energy is no guide to how strongly the face binds it.", "rev-vdW-DF2": -1.75, "r²SCAN+rVV10": -2.06, "optB88-vdW": -1.71, "RPBE": -0.13}, {"member": "NiSi₂(111)", "rev-vdW-DF2": -0.87, "r²SCAN+rVV10": -0.97, "optB88-vdW": -0.97, "RPBE": 0.43}, {"member": "δ-Ni₂Si(100)", "rev-vdW-DF2": -3.08, "r²SCAN+rVV10": -3.5, "optB88-vdW": -2.87, "RPBE": -1.44}], "agreement": {"margin": 0.05, "all methods but RPBE": {"on_each_member's_sign": {"agree": 8, "disagree": 0}, "on_each_pair's_order": {"agree": 27, "disagree": 0, "too_close_to_tell": 1}}, "all methods": {"on_each_member's_sign": {"agree": 6, "disagree": 2}, "on_each_pair's_order": {"agree": 24, "disagree": 0, "too_close_to_tell": 4}}, "r²SCAN+rVV10 against rev-vdW-DF2": {"on_each_member's_sign": {"agree": 8, "disagree": 0}, "on_each_pair's_order": {"agree": 27, "disagree": 0, "too_close_to_tell": 1}, "mean_difference": -0.294, "mean_absolute_difference_as_percent_of_the_mean_size": 15.9, "mean_absolute_difference_in_changes_between_members_as_percent_of_their_mean_size": 18.3}, "optB88-vdW against rev-vdW-DF2": {"on_each_member's_sign": {"agree": 8, "disagree": 0}, "on_each_pair's_order": {"agree": 27, "disagree": 0, "too_close_to_tell": 1}, "mean_difference": 0.1, "mean_absolute_difference_as_percent_of_the_mean_size": 8.5, "mean_absolute_difference_in_changes_between_members_as_percent_of_their_mean_size": 18.0}, "RPBE against rev-vdW-DF2": {"on_each_member's_sign": {"agree": 6, "disagree": 2}, "on_each_pair's_order": {"agree": 24, "disagree": 0, "too_close_to_tell": 4}, "mean_difference": 1.53, "mean_absolute_difference_as_percent_of_the_mean_size": 82.7, "mean_absolute_difference_in_changes_between_members_as_percent_of_their_mean_size": 32.9}}}]}